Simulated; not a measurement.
{"formula": "Cs2SrHgCl6", "space_group": "Fm-3m", "property": "effective masses", "method": {"name": "r²SCAN+rVV10 without spin–orbit coupling or phonons, as the bare bands' conductivity masses, averaged over each edge's carriers at 300 K", "program": "The DFT code and BoltzTraP2 26.3.1", "known_error": "In our tests against HSE06 with spin–orbit coupling, r²SCAN's mean masses were 8% off for the electrons of 12 semiconductors and 13% off for the holes of nine, which were mostly too light."}, "notes": ["The distance to the next band is the least at one k-point, among the states within 0.1 eV of the edge.", "Spin–orbit coupling on its heavy atoms can change the masses markedly.", "Spin–orbit coupling splits a degenerate valence top, and in our tests on nine cubic crystals made the holes' density-of-states mass 1.8 times lighter.", "The remaining notes are on the crystal's structure and ground state.", "The gap of a halide in r²SCAN+rVV10 is typically 25 to 35% too narrow, by our tests."], "values": {"electron_mass_mₑ": 0.5, "electron_density_of_states_mass_mₑ": 0.48, "effective_density_of_conduction_states_at_300_K_per_cm3": 8.2e+18, "conduction_bottom_at": "Γ", "distance_to_the_next_conduction_band_eV": 2.64, "hole_mass_mₑ": 1.2, "hole_density_of_states_mass_mₑ": 8.9, "effective_density_of_valence_states_at_300_K_per_cm3": 6.7e+20, "valence_top_at": "L", "distance_to_the_next_valence_band_eV": 0.0}, "structure": {"cell": {"a": 10.898}, "sites": [["Cs", "8c", 0.25, 0.25, 0.25], ["Sr", "4a", 0, 0, 0], ["Hg", "4b", 0.5, 0.5, 0.5], ["Cl", "24e", 0.2576, 0, 0]], "relaxed_in": "r²SCAN+rVV10", "starting_structure": "a calculated one from the Alexandria database"}, "ground_state": {"method": "r²SCAN+rVV10", "program": "dft", "energy_above_hull_meV_per_atom": 31, "magnetic_order": "none"}, "notes_on_the_results": {"notes": ["Two bands meet at the valence top, to within 5 meV."]}, "run_times": {"this_property": ["r²SCAN+rVV10 single point with band energies (10 atoms, 3×3×3 k-mesh, bands at 16 k-points): 14 s on 4 vCPUs (Intel Xeon).", "r²SCAN+rVV10 single point with band energies, 5 runs (10 atoms, 3×3×3 k-mesh): from 10 s (bands at 98 k-points) to 21 s (bands at 320 k-points) on 16 vCPUs, summing to 86 s.", "BoltzTraP2, band interpolation and Boltzmann transport (10 atoms, 6 bands, 417 irreducible k-points): 13 s on 4 vCPUs (AMD EPYC).", "Together these used 25 vCPU-minutes."]}}